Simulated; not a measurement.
{"formula": "Cs2CeBr4Cl2", "space_group": "C2/m", "property": "phonon spectrum", "method": {"name": "harmonic phonons by finite displacements in r²SCAN+rVV10", "program": "The DFT code for the forces and phonopy 4.13 for the interpolation, with our own scripts for the force constants and sums", "known_error": "In our tests of r²SCAN on insulators without moments, the highest optical frequency at Γ, without any longitudinal shift, was typically 1.3% from the measured one (91 crystals) and the entropy at 298 K 1.2% (62), with nine in ten within about 6 and 4%, but one soft polar mode was 30% too low."}, "notes": ["The force constants are from frozen waves at 6 distinct wavevectors, on a superlattice that is at least 12 Å across.", "The LO–TO splitting is from Born charges and ε∞ found by perturbation theory with r²SCAN.", "The optical frequencies at Γ are without the shift of the longitudinal modes.", "The sums over the modes are given whether or not the crystal survives to each temperature, and leave out anharmonicity and thermal expansion.", "An instability between the calculated wavevectors could be missed, as could a weak one to a uniform strain.", "The Debye temperature is that of a Debye spectrum with the same mean frequency, and can lie far from the usual one, which rests on the sound waves.", "The dispersion's lines are in the reciprocal axes of the conventional cell, and run from Γ up to the wave that doubles the primitive cell. A point with * is interpolated, which is least sure for the lowest branches, and can make a real mode imaginary. At ζ = 0 the longitudinal modes have their shift for that direction.", "Wavevectors q are in the reciprocal axes of the conventional cell.", "The remaining notes are on the crystal's structure and ground state.", "The gap of a halide in r²SCAN+rVV10 is typically 25 to 35% too narrow, by our tests."], "values": {"has_imaginary_modes": false, "highest_frequency_cm-1": 299, "optical_frequencies_at_gamma_cm-1": [22, 38, 42, 49, 51, 52, 56, 59, 61, 69, 72, 76, 85, 86, 97, 98, 99, 104, 143, 163, 199, 200, 254, 271], "highest_longitudinal_frequency_at_gamma_cm-1": 299, "frequencies_at_zone_boundary_cm-1": {"q = (1, 0, 0)": [20, 32, 34, 41, 47, 48, 48, 51, 53, 56, 60, 66, 69, 75, 77, 79, 86, 91, 95, 99, 102, 142, 170, 200, 201, 261, 282], "q = (1/2, 1/2, 0)": [25, 29, 31, 38, 44, 45, 48, 55, 57, 58, 61, 63, 65, 69, 76, 79, 83, 96, 99, 100, 103, 152, 164, 191, 214, 255, 276], "q = (0, 0, 1/2)": [26, 26, 33, 34, 42, 45, 46, 51, 53, 54, 56, 58, 60, 66, 67, 83, 92, 99, 101, 102, 102, 146, 164, 195, 209, 256, 278], "q = (1/2, 1/2, 1/2)": [33, 36, 39, 40, 41, 44, 51, 53, 55, 56, 58, 60, 63, 67, 74, 75, 86, 94, 99, 103, 103, 156, 165, 198, 202, 258, 272], "q = (1, 0, 1/2)": [34, 36, 40, 41, 43, 47, 50, 53, 54, 58, 60, 61, 63, 72, 73, 80, 82, 92, 97, 98, 105, 147, 171, 194, 208, 263, 271]}, "dispersion_cm-1": {"(ζ, 0, 0)": {"ζ = 0": [0, 0, 0, 22, 38, 42, 49, 51, 52, 56, 59, 69, 71, 72, 79, 85, 86, 97, 98, 101, 104, 143, 163, 199, 206, 254, 293], "ζ = 1/2*": [13, 19, 32, 33, 41, 42, 47, 49, 54, 55, 61, 69, 72, 72, 76, 82, 85, 95, 96, 101, 103, 143, 166, 200, 203, 257, 288], "ζ = 1": [20, 32, 34, 41, 47, 48, 48, 51, 53, 56, 60, 66, 69, 75, 77, 79, 86, 91, 95, 99, 102, 142, 170, 200, 201, 261, 282]}, "(0, ζ, 0)": {"ζ = 0": [0, 0, 0, 22, 38, 42, 49, 52, 55, 59, 61, 63, 71, 72, 75, 85, 86, 98, 99, 100, 104, 143, 163, 200, 223, 254, 271], "ζ = 1/2*": [27, 31, 32, 39, 43, 44, 47, 51, 55, 60, 62, 63, 64, 72, 76, 79, 82, 96, 99, 101, 102, 153, 162, 191, 217, 256, 274], "ζ = 1": [20, 32, 34, 41, 47, 48, 48, 51, 53, 56, 60, 66, 69, 75, 77, 79, 86, 91, 95, 99, 102, 142, 170, 200, 201, 261, 282]}, "(0, 0, ζ)": {"ζ = 0": [0, 0, 0, 22, 38, 42, 49, 51, 52, 59, 59, 65, 69, 72, 76, 85, 88, 97, 98, 102, 104, 143, 163, 199, 211, 254, 282], "ζ = 1/4*": [14, 17, 28, 32, 37, 40, 47, 50, 51, 54, 60, 65, 66, 68, 71, 85, 90, 98, 100, 102, 103, 144, 163, 197, 210, 255, 280], "ζ = 1/2": [26, 26, 33, 34, 42, 45, 46, 51, 53, 54, 56, 58, 60, 66, 67, 83, 92, 99, 101, 102, 102, 146, 164, 195, 209, 256, 278]}}, "density_of_states": {"bin_width_cm-1": 20, "percent_of_modes": [1, 13, 26, 18, 13, 7, 0, 4, 4, 3, 4, 0, 3, 4, 1]}, "mean_frequency_cm-1": 95, "mean_frequency_by_element_cm-1": {"Cs": 49, "Ce": 136, "Br": 89, "Cl": 133}, "debye_temperature_of_the_mean_frequency_K": 183, "widest_gap_cm-1": 37, "branch_groups": [{"branches": 21, "range_cm-1": [0, 105], "kinetic_energy_percent": {"Br": 43, "Cs": 29, "Cl": 21}}, {"branches": 2, "range_cm-1": [142, 171], "kinetic_energy_percent": {"Br": 97}}, {"branches": 2, "range_cm-1": [191, 223], "kinetic_energy_percent": {"Ce": 54, "Br": 45}}, {"branches": 1, "range_cm-1": [254, 263], "kinetic_energy_percent": {"Cl": 95}}, {"branches": 1, "range_cm-1": [271, 299], "kinetic_energy_percent": {"Cl": 67, "Ce": 32}}], "zero_point_energy_meV_per_atom": 17.7, "vibrational_free_energy_meV_per_atom": {"50 K": 15, "100 K": 5, "200 K": -29, "298 K": -76, "600 K": -262, "1000 K": -570}, "vibrational_entropy_J_per_K_mol_atoms": {"50 K": 12.3, "100 K": 25.0, "200 K": 40.5, "298 K": 50.1, "600 K": 67.3, "1000 K": 80.0}, "isochoric_heat_capacity_J_per_K_mol_atoms": {"50 K": 15.4, "100 K": 20.8, "200 K": 23.6, "298 K": 24.3, "600 K": 24.8, "1000 K": 24.9}, "isochoric_specific_heat_at_298_K_J_per_g_K": 0.275, "mean_on_site_force_constant_N_per_m": {"Cs": 20, "Ce": 210, "Br": 50, "Cl": 52}, "rms_displacement_along_one_axis_at_298_K_Å": {"Cs": 0.18, "Ce": 0.134, "Br": 0.178, "Cl": 0.195}, "rms_displacement_along_one_axis_at_0_K_Å": {"Cs": 0.054, "Ce": 0.04, "Br": 0.057, "Cl": 0.073}, "rms_displacement_by_axis_at_298_K_Å": {"Cs": {"a": 0.17, "b": 0.189, "c": 0.181}, "Ce": {"a": 0.128, "b": 0.126, "c": 0.148}, "Br": {"a": 0.189, "b": 0.162, "c": 0.181}, "Cl": {"a": 0.163, "b": 0.227, "c": 0.192}}}, "structure": {"cell": {"a": 13.144, "b": 7.739, "c": 6.198, "beta": 91.71}, "sites": [["Cs", "4i", 0.3305, 0, 0.7395], ["Ce", "2a", 0, 0, 0], ["Br", "8j", 0.0882, 0.2574, 0.755], ["Cl", "4i", 0.1655, 0, 0.2447]], "relaxed_in": "r²SCAN+rVV10", "starting_structure": "a calculated one from the Alexandria database"}, "ground_state": {"method": "r²SCAN+rVV10", "program": "dft", "energy_above_hull_meV_per_atom": 5, "magnetic_order": "none"}, "notes_on_the_results": {"notes": ["The zone's boundary is listed only where a wave doubles the cell. The softest mode there has 49% of its kinetic energy on Br, 22% on Cs and 20% on Ce, and moves the atoms mostly along c."]}, "run_times": {"this_property": ["r²SCAN+rVV10 single point (9 atoms, 96 k-points): 24 s on 4 vCPUs (Intel Xeon).", "r²SCAN+rVV10 single point, 75 runs: from 7 s (9 atoms, 96 k-points) to 49 s (18 atoms, 48 k-points) on 16 vCPUs, summing to 28 min.", "r²SCAN DFPT permittivity and Born charges with their ground state (9 atoms, 80 k-points, 96-point k-mesh for the field's response in a reduced basis, 8×8×8 k-mesh for the sum of the electric susceptibility): 2.8 min on 16 vCPUs (Intel Xeon).", "phonopy, phonon spectrum and thermal properties from given force constants (9 atoms): 2 s on 4 vCPUs (AMD EPYC).", "phonopy, phonon density of states from given force constants (9 atoms): 2 s on 4 vCPUs (AMD EPYC).", "phonopy, phonon dispersion from given force constants (9 atoms): 1 s on 4 vCPUs (AMD EPYC).", "Together these used 8.2 vCPU-hours."]}}